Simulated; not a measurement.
{"formula": "La2Sb", "space_group": "I4/mmm", "property": "optical response and colour of a metal", "method": {"name": "r²SCAN+rVV10", "program": "dft", "known_error": "In our tests on 21 metals, its reflectance near 633 nm missed the measured one by 4 percentage points in the median, but by 19 to 28 in copper, TiN and AuAl₂, and in an earlier test by 38 in VN."}, "notes": ["The spectrum is that of independent particles, without local fields or spin–orbit coupling. The free electrons' damping isn't calculated, but taken as 0.1 eV. The transitions between bands are smeared by 0.1 eV, and their lifetimes, which would smooth peaks and dips, are left out.", "A reflectance is a flat surface's at normal incidence, and the colour is that of its mirror reflection in daylight. They and ε are means over polarisations. The film is free-standing and has that mean ε, and the sunlight is AM1.5G. The sphere is far smaller than the wavelength, and a value for a range is a mean over photon energy. The dip is the lowest clear local minimum from 390 to 750 nm, and its place is only rough.", "These are the figures of the magnetic order that is given, and can change much with that order. The plasma energy and colour can be far off if the moments are false. r²SCAN+rVV10 misplaces the f levels of La, so the transitions from or to them are unreliable.", "The lowest plasmon is taken as the first energy at which ε₁ rises through zero with an ε₂ under 2, or under 5 if that zero is sharp. The strongest peak of energy loss can lie far higher. Over 8 eV ε₁ often grazes zero, so the plasmon can be many eV wide, and another zero could have counted. Its energy hasn't been tested against measurement."], "caution": "The crystal's structure or ground state is in some doubt; see the notes after the results.", "structure": {"cell": {"a": 4.603, "c": 18.4}, "sites": [["La", "4c", 0, 0.5, 0], ["La", "4e", 0, 0, 0.1813], ["Sb", "4e", 0, 0, 0.3636]], "relaxed_in": "r²SCAN+rVV10", "starting_structure": "a measured one from the Crystallography Open Database"}, "values": {"unscreened_plasma_energy_of_free_electrons_eV": 3.06, "least_unscreened_plasma_energy_over_polarisations_eV": 1.72, "polarisation_of_plasmon_and_onset": "across c", "lowest_plasmon_eV": 11.73, "interband_onset_eV": null, "reflectance_percent": {"450 nm": 37, "550 nm": 41, "633 nm": 44, "650 nm": 45}, "permittivity_at_633_nm": {"ε1": 2.3, "ε2": 12}, "dip_in_reflectance": {"wavelength_nm": 440, "reflectance_percent": 37}, "interband_ε2": {"0.5 eV": 41, "0.75 eV": 25, "1 eV": 22, "1.25 eV": 20, "1.5 eV": 15, "2 eV": 12, "3 eV": 10, "5 eV": 8.6}, "colour_CIELAB": {"L*": 71, "a*": 0, "b*": 4, "C*": 4}, "sunlight_absorbed_by_an_opaque_piece_percent": 51, "daylight_through_a_10_nm_film_percent": 36, "width_of_hyperbolic_range_eV": 0.0, "absorption_of_a_small_sphere_in_water_um2_per_um3": {"400 to 700 nm": 18, "700 to 1350 nm": 7.5}, "mean_interband_ε2_from_800_to_2500_nm": 22}, "ground_state": {"method": "r²SCAN+rVV10", "program": "dft", "energy_above_hull_meV_per_atom": 0, "magnetic_order": "ferromagnetic", "kind_of_order_is_decided_in_this_method": false}, "notes_on_the_results": {"notes": ["The free electrons' plasma energy is 3.06 eV (3.5 across c and 1.7 along c). The plasmon is given for light polarised across c, where the crystal conducts best. That polarisation's ε₁ first rises through zero at 2.03 eV, but with an ε₂ of 10 that is too damped to count as a plasmon. The lowest zero that is sharp, or has little loss, is the plasmon at 11.73 eV.", "For light polarised across c, the ε₂ of the transitions between bands is already over 1 at 0.3 eV, the lowest energy that is looked at, so no onset is given. A clear window, in which it stays under 1 just above the plasmon, is looked for only where the plasmon lies under 5 eV.", "At 633 nm, by axis, ε is −0.58 + 11i across c and 7.9 + 15i along c.", "The absorption of a small sphere of it in water has no strong, clear peak between 0.5 and 5 eV, but rises to 52 μm² per μm³ by 5 eV. The sphere's plasmon needs ε₁ near −3.5 and a small ε₂.", "From 0.32 eV to 2.02 eV, ε₁ is negative for one polarisation and positive for another, and that is the widest of several such stretches. But to count as hyperbolic it has to be larger in size than ε₂ in both, and no such range is 0.05 eV wide. Within that stretch it comes nearest at 0.72 eV, where ε is −19 + 31i across c and 12 + 21i along c.", "The remaining notes are on the crystal's structure and ground state.", "The magnetic order is undecided, since the lowest states are too close to rank with confidence. DFT often gives a metal weak moments that the real one lacks, so this one's may not be real."]}, "run_times": {"this_property": ["r²SCAN+rVV10 single point with independent-particle optics (6 atoms, 512 k-points, 101 empty bands, spin-polarised): 6.1 min on 16 vCPUs (AMD EPYC)."]}}